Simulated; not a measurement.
{"formula": "Fe4ZnGaC2", "space_group": "P-6m2", "property": "electric field gradients and quadrupole couplings", "method": {"name": "r²SCAN", "program": "dft", "known_error": "In our tests on 74 crystals, none a known magnet or with a U, 83 quadrupole couplings lay typically 10% from the measured ones, but small ones can be far off, and in four salts with nearly degenerate d orbitals Fe's Mössbauer splittings were mostly 1.6 to 3 times too large."}, "notes": ["The gradients are for atoms at rest. Vzz is the tensor's principal value of largest size. A coupling is the size of eQVzz/h, for the isotope's tabulated quadrupole moment Q (Stone, IAEA, INDC(NDS)-0833, 2021). A site's number counts its element's sites in the structure's order.", "The gradients are those of the magnetic state, whose order, uneven filling of the orbitals or slight distortion can give a site a gradient or an asymmetry that the structure's symmetry forbids. Where it makes a site's atoms differ, the largest is given. An NQR line leaves out the hyperfine field of that order, which would split it.", "The remaining notes are on the crystal's structure and ground state.", "r²SCAN puts the magnetic metals Cr, Fe and Co too low in energy beside many of their compounds, so one that has been made can seem unstable, most of all where that element is among its competing phases.", "r²SCAN can give a metal moments that are too large, or that the real one lacks, and can choose the wrong order."], "values": {"sites": {"Fe1": {"Vzz_1e21_V_per_m2": -3.35, "asymmetry": 0.0}, "Fe2": {"Vzz_1e21_V_per_m2": -3.89, "asymmetry": 0.0}, "Zn": {"Vzz_1e21_V_per_m2": -4.5, "asymmetry": 0.0, "isotope": "67Zn", "quadrupole_coupling_size_MHz": 13.3, "highest_NQR_line_MHz": 3.98}, "Ga": {"Vzz_1e21_V_per_m2": -10.2, "asymmetry": 0.0, "Vzz_axis": "along c", "isotope": "69Ga", "quadrupole_coupling_size_MHz": 42.3, "highest_NQR_line_MHz": 21.2}, "C": {"Vzz_1e21_V_per_m2": 0.48, "asymmetry": 0.0}}}, "structure": {"cell": {"a": 2.814, "c": 12.256}, "sites": [["Fe", "2g", 0, 0, 0.3368], ["Fe", "2h", "1/3", "2/3", 0.1703], ["Zn", "1a", 0, 0, 0], ["Ga", "1d", "1/3", "2/3", 0.5], ["C", "2i", "2/3", "1/3", 0.2503]], "relaxed_in": "r²SCAN", "starting_structure": "a calculated one from the Open Quantum Materials Database"}, "ground_state": {"method": "r²SCAN", "program": "dft", "energy_above_hull_meV_per_atom": 191, "magnetic_order": "antiferromagnetic"}, "notes_on_the_results": {"notes": ["By Löwdin's projections, Ga's p orbital along the axis of Vzz holds 1.00 electrons, and the two across it 0.70 each on average. These counts move charge from anions to cations, so they compare only between sites with like neighbours, and to about 0.03 electron. In our tests such counts followed large changes of a gradient, but not always those of about 10%.", "At Fe1, Fe2, Zn and C, a coarser mesh of k-points may change the gradient by up to a quarter, or by 0.04 × 10²¹ V/m² where it is small."]}, "run_times": {"this_property": ["r²SCAN single point with electric field gradients, 2 runs (8 atoms, spin-polarised): 68 s (3,174 k-points) and 2.7 min (5,887 k-points) on 16 vCPUs.", "r²SCAN single point (8 atoms, 1,296 k-points, spin-polarised): 77 s on 16 vCPUs (Intel Xeon).", "Together these used 81 vCPU-minutes."]}}